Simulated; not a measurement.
{"material": "amorphous Ge₄₄Sb₂₀Te₃₀Se₆", "nominal_atomic_percent": {"Ge": 44.0, "Sb": 20.0, "Se": 6.0, "Te": 30.0}, "how_its_cells_were_made": "A learned potential (a NEP) cooled 6 melts of about 100 atoms (starting temperature 1200 K) at 0.7 K/ps, under 0.3 GPa, and another, PET-MAD, annealed them. VASP, in r²SCAN+rVV10 without spin, then relaxed each glass's atoms and volume at 0 K. The melts were cooled under a load, which was chosen to bring six trial glasses near their measured densities. So fast a quench leaves more disorder than a real glass has, and the composition may really crystallise or unmix.", "cell": "Number 6 of 6. One cell's values scatter about the glass's.", "atoms_in_the_cell": {"Ge": 44, "Sb": 20, "Se": 6, "Te": 30}, "structure": {"method": "A learned potential's quench, last relaxed in r²SCAN+rVV10 by our DFT code.", "cubic_cell_side_angstrom": 14.421, "positions_angstrom": {"Ge": [[0.82, 8.95, 12.33], [12.15, 6.97, 9.53], [13.34, 1.42, 7.34], [13.63, 3.5, 8.64], [6.09, 5.58, 4.28], [8.75, 13.17, 2.12], [9.95, 10.59, 8.09], [9.37, 4.03, 0.25], [11.4, 1.29, 1.12], [10.82, 4.58, 12.76], [13.17, 5.58, 1.12], [7.32, 5.32, 1.04], [5.39, 8.58, 7.21], [10.12, 8.12, 8.55], [13.21, 1.7, 13.96], [1.84, 3.35, 2.33], [2.38, 4.73, 6.35], [12.23, 7.92, 0.39], [1.93, 9.84, 3.79], [2.9, 8.3, 7.42], [11.17, 3.31, 4.7], [3.77, 4.43, 1.19], [0.24, 5.28, 7.37], [10.77, 4.84, 6.67], [7.72, 11.09, 9.04], [11.49, 4.59, 9.07], [6.21, 12.14, 7.44], [8.27, 7.78, 10.14], [2.64, 2.89, 4.68], [7.09, 12.7, 4.09], [6.58, 4.88, 8.27], [6.38, 13.27, 0.35], [8.12, 7.49, 13.99], [2.62, 11.42, 14.21], [6.87, 2.0, 2.52], [7.59, 9.49, 1.06], [11.18, 12.48, 9.26], [14.04, 10.98, 1.34], [6.71, 6.63, 6.5], [5.62, 13.69, 11.16], [12.82, 11.9, 5.38], [4.42, 1.31, 8.26], [6.37, 9.08, 9.41], [8.55, 1.19, 9.2]], "Sb": [[10.53, 2.77, 10.8], [12.91, 1.02, 11.34], [9.43, 9.07, 12.14], [3.83, 5.94, 11.86], [13.42, 4.24, 13.29], [11.34, 3.85, 2.05], [10.02, 11.43, 5.54], [13.74, 11.92, 9.62], [0.59, 3.0, 10.83], [0.85, 14.02, 7.57], [5.1, 9.92, 11.62], [10.16, 9.06, 3.93], [0.49, 7.53, 8.79], [5.28, 10.6, 5.35], [13.1, 10.62, 12.17], [1.0, 6.47, 11.35], [11.15, 13.94, 3.15], [7.71, 12.0, 11.58], [9.35, 7.05, 6.21], [11.49, 7.13, 12.15]], "Se": [[5.66, 10.9, 0.83], [0.59, 5.37, 2.66], [8.15, 4.81, 3.38], [4.81, 7.94, 13.22], [10.05, 7.03, 1.14], [2.36, 5.29, 13.89]], "Te": [[13.51, 2.09, 4.83], [7.52, 5.35, 10.75], [7.04, 14.27, 6.32], [4.69, 6.64, 2.25], [4.25, 12.75, 9.06], [2.1, 0.75, 9.85], [13.62, 9.66, 3.89], [2.69, 0.41, 5.55], [8.22, 3.1, 7.29], [5.76, 3.13, 0.14], [5.3, 3.06, 4.65], [5.2, 14.19, 2.65], [1.31, 8.9, 0.48], [0.31, 12.72, 13.26], [0.91, 1.2, 1.12], [4.05, 13.98, 13.21], [1.83, 12.23, 2.4], [9.47, 1.32, 4.45], [2.44, 10.41, 10.89], [6.1, 1.79, 10.56], [9.86, 10.87, 1.41], [13.43, 10.17, 7.45], [11.05, 0.07, 7.5], [9.1, 1.4, 14.21], [12.91, 6.32, 5.74], [3.88, 4.19, 8.51], [2.8, 6.99, 5.13], [2.41, 10.78, 6.38], [10.18, 13.38, 11.54], [7.36, 8.76, 3.61]]}}, "density": {"method": "The volume that VASP's r²SCAN+rVV10 gave after the learned potential's quench.", "known_error": "It was about 4% under the measured density in 32 chalcogenide glasses and films.", "g_per_cm3": 5.5}, "thermal_conductivity": {"method": "Calculated by the harmonic theory of Allen and Feldman, in r²SCAN+rVV10 without spin, by our plane-wave PAW DFT code. That relaxed the cell's atoms again at its volume, to 0.003 eV/Å, and found its force constants by perturbation theory, at 300 eV and Γ. They were interpolated to 4×4×4 wavevectors. The long-ranged forces of the Born charges are left out in this cell, where the filled and empty levels at that k-point, which may be a defect's, lie within 0.5 eV, and the levels there are smeared by 0.05 eV. A mode's diffusivity sums its couplings to the others by the heat flux, and we gave that sum's delta function a Gaussian's standard deviation of 0.35 meV, which is four spacings of the lower half of the modes. The modes have Bose–Einstein statistics, and the structure is frozen at every temperature. Anharmonicity, the long free paths of sound waves, any electrons' heat and a film's interfaces are left out.", "known_error": "It usually reads low, and it failed its check on changes. For about 35 chalcogenide glasses and films at room temperature, it gave a median of about 0.75 of the measured value, and 0.6 to 1.15 for eight in ten. Most bulk selenides read about 0.7, as did Ge₂Sb₂Te₅, the best-measured film, while one laboratory's films and two Te-rich glasses mostly read high. It followed the changes among bulk Ge–Ga–Se glasses, but among like tellurides it did worse than assuming none. Other temperatures are unchecked, and many such glasses soften or crystallise below 600 K.", "at_300_k_w_per_m_k": 0.168, "along_x_y_and_z_at_300_k_w_per_m_k": [0.178, 0.148, 0.176], "by_temperature_w_per_m_k": {"100 K": 0.155, "150 K": 0.162, "200 K": 0.165, "250 K": 0.167, "300 K": 0.168, "400 K": 0.168, "500 K": 0.169, "600 K": 0.169}}, "run_times": ["r²SCAN+rVV10 relaxation, perturbation theory and Allen–Feldman sums in our DFT code (100 atoms): 921 s on 16 vCPUs (AMD EPYC)."]}